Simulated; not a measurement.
{"formula": "Mn3Ga2Br8", "space_group": "C2/m", "property": "band gap", "method": {"name": "HSE06, without phonons or spin–orbit coupling", "program": "dft", "known_error": "We have no test on such magnets, and in our tests on 44 magnetic insulators of 3d metals HSE06 missed the measured gap by 0.7 eV on average."}, "notes": ["Whether the gap is direct is judged in the zone of the magnetic cell, which is twice as large as the crystal's primitive cell and folds its bands.", "Excitations within a partly filled d shell can absorb light far below this gap.", "The remaining notes are on the crystal's structure and ground state.", "r²SCAN+U+rVV10 can choose the wrong magnetic order, or give one to a crystal that really has none."], "structure": {"cell": {"a": 15.141, "b": 7.805, "c": 6.82, "beta": 107.8}, "sites": [["Mn", "2a", 0, 0, 0], ["Mn", "4h", 0, 0.2587, 0.5], ["Ga", "4i", 0.2709, 0, 0.8415], ["Br", "4i", 0.1038, 0, 0.4017], ["Br", "4i", 0.3876, 0, 0.5593], ["Br", "8j", 0.1036, 0.2404, 0.8983]], "relaxed_in": "r²SCAN+U+rVV10 (U = 1.7 eV on Mn)", "starting_structure": "a guess, made by putting other elements into a known structure and scaling its cell"}, "values": {"band_gap_eV": 3.84, "gap_type": "indirect", "least_direct_gap_eV": 3.94, "sizes_of_the_largest_moments_within_atomic_spheres_μB": {"Mn": 4.55}}, "ground_state": {"method": "r²SCAN+U+rVV10", "program": "dft", "energy_above_hull_meV_per_atom": 79, "band_gap_eV": 3.27, "magnetic_order": "antiferromagnetic"}, "run_times": {"this_property": ["HSE06 single point with band energies (26 atoms, 12 k-points, bands at 10 k-points, spin-polarised): 1.7 min on 32 vCPUs (Intel Xeon)."]}}